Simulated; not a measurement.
{"formula": "Sc3RuRh2Ge3", "space_group": "Amm2", "property": "surface energy and work function", "of": {"face": "(0 1 1)", "terminations": ["half a plane of Ge, with Sc at 0.48 Å, Sc at 1.48 Å, Ge at 1.95 Å and Ru at 2.48 Å beneath it as cut", "half a plane of Ge, with Rh at 0.51 Å beneath it as cut"]}, "method": {"name": "r²SCAN on a slab", "program": "dft", "known_error": "In our r²SCAN tests, work functions were 0.2 eV too low on average and up to 0.7 (37 faces of 16 crystals), and five elements' mean surface energies within 21% of measurement; compounds' are untested."}, "notes": ["The surface stress is rough: in our test on one face of a metal, it went from 0.8 to 1.9 N/m with the mesh and the thickness.", "The cut leaves half of one plane on each side, and a face that ends in a whole plane can have very different values.", "The slab's two sides differ, so its energy and stress are their means, and any pair of numbers is in the order of the terminations.", "The slab is bare and stoichiometric. A learned potential (PET-OMat) chose its cut and starting positions, from which r²SCAN relaxed it, with its middle held. A reconstruction may have been missed, and no other thickness was tried."], "caution": "Some of these results are doubtful; see the notes after them.", "structure": {"cell": {"a": 3.73, "b": 11.643, "c": 6.771}, "sites": [["Sc", "2a", 0, 0, 0], ["Sc", "4d", 0, 0.2057, 0.3757], ["Ru", "2b", 0.5, 0, 0.341], ["Rh", "4e", 0.5, 0.123, 0.7075], ["Ge", "2a", 0, 0, 0.5847], ["Ge", "4e", 0.5, 0.1667, 0.084]], "relaxed_in": "r²SCAN", "starting_structure": "a calculated one from the Open Quantum Materials Database", "slab": {"atoms": 54, "thickness_A": 17.6, "surface_cell": {"a": 6.73, "b": 7.46, "gamma": 90.0}}}, "values": {"mean_surface_energy_J_per_m2": 2.04, "work_function_eV": [3.98, 4.44], "mean_tensile_surface_stress_averaged_over_directions_N_per_m": 1.4, "outer_atoms_move_out_from_slab_middle_A": [{"Ge": 0.06}, {"Ge": -0.17}]}, "ground_state": {"method": "r²SCAN", "program": "dft", "energy_above_hull_meV_per_atom": 3, "magnetic_order": "none"}, "notes_on_the_results": {"notes": ["The final run, on a finer mesh than the relaxation's, leaves forces of up to 0.10 eV/Å, so the moves are rough.", "The cut breaks 23.9 Sc–Rh (2.96 to 3.07 Å), 15.9 Sc–Ge (2.75 to 2.81 Å), 8.0 Rh–Ge (2.59 to 2.60 Å), 8.0 Sc–Sc (3.53 to 3.54 Å) and 2.0 Ru–Ge (2.61 Å) bonds per nm², for the two new faces together.", "Another cut of this face gives 2.09 J/m², as the mean of its two sides."]}, "run_times": {"this_property": ["The learned potential PET-OMat, first guess at the structure, which DFT may not use (9 atoms): 9 s on 4 vCPUs (Intel Xeon).", "The learned potential PET-OMat, screening and relaxations of candidate slabs, 3 runs (at most 112 atoms): from 73 s (1 face) to 4.8 min (12 faces) on 16 vCPUs, summing to 7.3 min.", "r²SCAN relaxation in a fixed cell, 4 runs (cell with vacuum): from 69 s (27 atoms, 60 k-points, 7 steps) to 5.1 min (54 atoms, 30 k-points, 7 steps) on 16 vCPUs (Intel Xeon), summing to 12 min.", "r²SCAN single point, 8 runs: from 37 s (9 atoms, 1,620 k-points) to 5.0 min (54 atoms, 72 k-points, cell with vacuum) on 16 vCPUs (Intel Xeon), summing to 16 min.", "Together these used 9.5 vCPU-hours.", "These runs were for 4 cuts of its faces together."]}}